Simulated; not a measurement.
{"step": "Cu(CH3CH(CH2)NC(CH3)NCH(CH3)CH3)* → Cu* + CH3CH(CH2)NC(CH3)NCH(CH3)CH3*", "face": "θ-CuAl₂(001)", "about": "Part of a network of reactions for the thermal atomic layer deposition of CuAl2 on itself. The slab was cut from the crystal at rev-vdW-DF2's lattice (a = 6.044, c = 4.870 Å), and is 7.1 Å thick, with its lowest 55% of atoms held and Al outermost. In rev-vdW-DF2 it had the lowest surface energy of 29 endings of 9 low-index faces that aren't polar, each in its smallest cell, at chemical potentials midway between those of the film's equilibria with its two neighbouring solids. In rev-vdW-DF2's tests of this slab with Cl, CO and an adatom, a finer k-mesh than the energies' moved an energy of adsorption by up to 0.07 eV (5.8%), a wider cell (where the site was the same) by 0.02 eV (1.8%), and more held layers by 0.10 eV (8.0%), where the percentages are of those energies' mean size. The film is taken to be this form of the crystal, though it may grow in another, or be amorphous.", "method": "Plane-wave PAW DFT in our DFT code. rev-vdW-DF2 made the structures and vibrations, from starts that learned potentials proposed, and r²SCAN+rVV10, optB88-vdW and RPBE are single points on those structures. optB88-vdW is close kin to rev-vdW-DF2, so their agreement shows little, and RPBE has no dispersion, so it binds large fragments too weakly. A star marks what is adsorbed. Each fragment is alone in its cell on a clean face, where a film that grows is crowded and rough. Energies are electronic, with no zero-point energy unless they say so. The slab is Al80Cu30, with its lowest 60 atoms held, in a cell of 1.83 nm² by 25 Å, with a dipole correction. Its k-mesh is 2×2 shifted for structures and 3×3 for energies, which are extrapolated from a Gaussian smearing of 0.2 eV. Each energy had a search for lower electronic states. rev-vdW-DF2's also tested for a magnet, and the other methods have spin only where it found one. Wavenumbers are with the slab held still, so by the reduced mass the stretch of a bond to one of its atoms is too low, by up to about half where that atom is much the lighter. Reactants and products are each at their lowest found, and apart, from runs that aren't among those timed here. Atoms count as bonded within 1.22 times the sum of their covalent radii plus 0.1 Å, and hollows of different stacking aren't told apart.", "search": "The learned potential PET-MAD began 32 scans, and refined the lowest, which it also tried at 24 other places. Another learned potential climbed from 32 copies of the lowest tops. DFT tried 3 of the lowest paths, and a lower one may exist. Moves between sites and conformers are taken to be faster than the step. One calculator jumped between all these structures, which is the likely cause of any warning on its trajectory's energy.", "known_errors": ["Against 15 barriers of small molecules on Ru, Rh, Ir and NiAl, derived from measurements (three are those of functionals that match molecular beams, one of them RPBE), the mean absolute error was 0.41 eV (46% of the mean size) in rev-vdW-DF2, 0.50 (55%) in r²SCAN+rVV10, 0.35 (39%) in optB88-vdW and 0.16 (18%) in RPBE. On average rev-vdW-DF2 put the 7 from the gas 0.56 eV (77%) too low, the 5 splittings on the surface 0.29 eV (31%) too low and the 3 recombinations 0.28 eV (22%) too high. In rev-vdW-DF2, 29 differences between them of over 0.2 eV (0.87 on average) were 58% off, and 86% had the right sign. So rev-vdW-DF2 missed our pass mark (0.2 eV and 25%, with differences under 50% off and 85% right in sign). RPBE met it. Trends between faces are barely tested. No measured case had a halogen, a precursor or a large ligand, or was on Mo or a silicide.", "In all 26 whole reactions that were checked against tabulated enthalpies (of metal halides, carbonyls and RuO₄), all four methods put the way from the gaseous precursor to the film too far uphill, by a mean 1.6 to 1.9 eV a molecule (47% to 57% of the mean size). Their spread doesn't show this error, and how it's shared among the steps is unknown.", "A random 162 steps were searched again on PET-MAD alone, about three times as hard and from another seed. In rev-vdW-DF2 its top was over 0.1 eV lower (about 14% of a typical barrier) in 24, and that much higher in 11. Only 10 of the lower ones were converged saddles that lead to the products, and those were at most 0.5 eV lower.", "As a test of the program alone, VASP made r²SCAN+rVV10 single points on the same structures for 1099 steps of smaller fragments without spin. Its barriers differed from our DFT code's by a mean 0.004 eV (0.6% of their mean size), and by at most 0.03."], "outcome": "The top is a saddle that was converged on DFT's forces, with a negative curvature along its mode. DFT relaxations from its two sides gave the structures before and after it. Those could stop at 0.05 eV/Å, so either may be a shelf and no true minimum.", "top_above_the_reactants_eV": {"rev-vdW-DF2": 0.63, "r²SCAN+rVV10": 0.67, "optB88-vdW": 0.6, "RPBE": 0.75, "range": "0.15 eV, 23% of their mean size (0.07 eV without RPBE)"}, "reaction_energy_eV": {"rev-vdW-DF2": -0.08, "r²SCAN+rVV10": -0.15, "optB88-vdW": -0.15, "RPBE": 0.01, "range": "0.16 eV, of values near zero (0.07 eV without RPBE)", "signs": "too near zero to tell"}, "rates": {"about": "By transition-state theory, at kT/h over the highest in free energy of the top and the two sides, with no tunnelling, diffusion or count of equivalent paths. Where two fragments meet, a constant is per site, and is to be multiplied by both coverages. The adsorbate's atoms vibrate harmonically on a rigid slab, with imaginary modes and those under 50 cm⁻¹ raised to that, which understates the entropy of what is loosely bound.", "°C": [200, 300, 400], "forward": {"rev-vdW-DF2_zero_point_change_to_the_top_eV": -0.01, "rev-vdW-DF2_prefactor_over_the_top_at_300_°C_per_s": "2.2e+12", "log10_rate_constant_per_s": {"rev-vdW-DF2": [5.8, 6.9, 7.7], "r²SCAN+rVV10": [5.3, 6.5, 7.4], "optB88-vdW": [6.1, 7.2, 8.0], "RPBE": [4.5, 5.9, 6.8], "range": [1.6, 1.3, 1.2], "range_without_RPBE": [0.8, 0.7, 0.6]}}, "backward": {"rev-vdW-DF2_zero_point_change_to_the_top_eV": -0.02, "rev-vdW-DF2_prefactor_over_the_top_at_300_°C_per_s": "3.0e+12", "log10_rate_constant_per_s": {"rev-vdW-DF2": [5.1, 6.4, 7.3], "r²SCAN+rVV10": [3.9, 5.4, 6.4], "optB88-vdW": [4.7, 6.0, 7.0], "RPBE": [4.7, 6.1, 7.0], "range": [1.2, 1.0, 0.9], "range_without_RPBE": [1.2, 1.0, 0.9]}}}, "in_rev-vdW-DF2": {"apart": {"Cu(CH3CH(CH2)NC(CH3)NCH(CH3)CH3)*": "Cu to 4 Al and 1 Cu; C to 1 Al; N to 1 Al", "Cu*": "Cu to 4 Al and 2 Cu", "CH3CH(CH2)NC(CH3)NCH(CH3)CH3*": "C to 1 Al; N to 1 Al (×2)"}, "along_the_path": {"before": {"eV_against_the_top_on_the_structures_mesh": -0.04, "parting_Cu1–N11_Å": 2.27, "bonded": "Cu to 4 Al and 1 Cu; C to 1 Al; N to 1 Al (×2)"}, "top": {"eV_against_the_top_on_the_structures_mesh": 0.0, "parting_Cu1–N11_Å": 2.86, "bonded": "Cu to 4 Al and 1 Cu; C to 1 Al; N to 1 Al (×2)"}, "after": {"eV_against_the_top_on_the_structures_mesh": -0.41, "parting_Cu1–N11_Å": 4.13, "bonded": "Cu to 4 Al and 2 Cu; C to 1 Al; N to 1 Al (×2)"}}, "at_the_top": {"bonds_to_the_slab_Å": {"Cu1–Al(s)": [2.37, 2.38, 2.95, 2.98], "Cu1–Cu(s)": [2.44], "C2–Al(s)": [2.03], "N11–Al(s)": [1.97], "N17–Al(s)": [2.01]}, "own_bonds_Å": {"C2–C5": 1.54, "C5–C7": 1.53, "C5–N11": 1.51, "N11–C12": 1.35, "C12–C13": 1.52, "C12–N17": 1.36, "N17–C18": 1.5, "C18–C20": 1.53, "C18–C24": 1.53}, "bader_charge_e": -2.32, "bader_charges_e": {"Cu1": -0.64, "C2": -0.62, "C5": 0.32, "C7": 0.01, "N11": -1.33, "C12": 0.95, "C13": 0.02, "N17": -1.32, "C18": 0.33, "C20": 0.01, "C24": 0.0}, "work_function_eV": {"clean": 4.06, "with_it": 3.35}, "d_band_centre_of_the_bonded_atoms_when_clean_eV": -3.83, "largest_move_of_a_slab_atom_Å": 0.83, "wavenumbers_cm-1": "45 55 57 75 94 108 142 147 150 155 162 176 210 227 237 254 268 290 333 357 410 449 461 472 506 557 573 612 623 805 814 866 896 899 925 955 979 1000 1005 1025 1097 1109 1115 1127 1164 1180 1294 1296 1317 1332 1337 1345 1353 1358 1360 1380 1393 1416 1423 1427 1429 1434 1440 1455 1473 2903 2903 2922 2926 2944 2951 2960 2977 2987 2989 3002 3006 3010 3011 3031 3115", "structure_Å": "Cu1 0.00 0.00 1.23; C2 3.25 -1.99 2.37; H3 3.95 -2.65 2.93; H4 2.24 -2.39 2.56; C5 3.37 -0.60 3.02; H6 2.91 -0.72 4.02; C7 4.83 -0.20 3.21; H8 5.35 -0.93 3.85; H9 4.93 0.80 3.66; H10 5.35 -0.18 2.24; N11 2.60 0.49 2.33; C12 2.07 1.49 3.07; C13 2.36 1.56 4.56; H14 2.79 2.54 4.80; H15 1.45 1.43 5.16; H16 3.08 0.81 4.89; N17 1.30 2.47 2.53; C18 0.60 3.39 3.48; H19 1.14 3.39 4.43; C20 -0.82 2.89 3.75; H21 -1.31 3.53 4.51; H22 -0.82 1.86 4.13; H23 -1.43 2.92 2.83; C24 0.62 4.84 3.01; H25 1.63 5.17 2.74; H26 -0.05 5.00 2.15; H27 0.25 5.49 3.83; Cu(s) 0.59 0.83 -0.98; Al(s) 2.75 0.63 0.37; Al(s) 0.86 -1.73 -0.15; Al(s) 0.88 2.77 0.58; Al(s) -1.82 0.94 0.06; Al(s) 3.55 -2.31 0.39"}}, "notes": ["Whatever has over nine atoms other than H is in a wider cell than the rest. Each energy is taken against its own cell's clean slab."], "doubts": ["Some of these results are doubtful; see the notes after them."], "notes_on_the_results": {"doubts": ["Cu* moves distant atoms of the slab by up to 0.63 Å, so its energy may include a change of the face itself.", "On a rigid slab the saddle has no imaginary mode, so its lowest one is left out of the rates.", "The top moves an atom of the slab by 0.83 Å, so it doesn't simply lie on the face as that was cut."]}, "run_times": ["a search for a fragment's poses with the learned potential PET-MAD (137 atoms): 1,271 s on 16 vCPUs (AMD EPYC).", "a search for a step's saddles with the learned potential PET-MAD (137 atoms): 2,833 s on 16 vCPUs (AMD EPYC).", "rev-vdW-DF2 search for a saddle and its ends in our DFT code, with the learned potential PET-MAD choosing the steps, 2 runs (137 atoms): 1,263 to 1,376 s each on 16 vCPUs (AMD EPYC, Intel Xeon).", "rev-vdW-DF2 relaxation of a slab in our DFT code (110 atoms): 31 s on 16 vCPUs (AMD EPYC).", "rev-vdW-DF2 single point on a slab in our DFT code, with a search for lower electronic states, 3 runs (110 to 137 atoms): 31 to 758 s each on 16 vCPUs (AMD EPYC, Intel Xeon).", "r²SCAN+rVV10 single point on a slab in our DFT code, with a search for lower electronic states, 2 runs (110 to 137 atoms): 165 to 436 s each on 16 vCPUs (AMD EPYC, Intel Xeon).", "optB88-vdW single point on a slab in our DFT code, with a search for lower electronic states, 2 runs (110 to 137 atoms): 66 to 86 s each on 16 vCPUs (AMD EPYC).", "RPBE single point on a slab in our DFT code, with a search for lower electronic states, 2 runs (110 to 137 atoms): 41 to 54 s each on 16 vCPUs (AMD EPYC).", "searches for saddles and their ends with a learned potential, and not DFT (137 atoms): 22 s on one shared H100.", "rev-vdW-DF2 force constants of an adsorbate by finite differences in our DFT code, 5 runs (137 atoms): 955 to 2,608 s each on 16 vCPUs (AMD EPYC, Intel Xeon)."]}